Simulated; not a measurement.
{"formula": "Tl2SnF6", "space_group": "P-3m1", "property": "Seebeck coefficient against doping and temperature", "of": {"carriers": "electrons"}, "method": {"name": "Boltzmann equation at a constant relaxation time, on r²SCAN's bands with spin–orbit coupling", "program": "Our DFT code and BoltzTraP2 26.3.1", "known_error": "In our only tests with gaps over 1 eV in r²SCAN, on three oxides and TiCoSb, whose gaps reach 2.2 eV, it fell short of all 14 measured coefficients, typically by a third."}, "notes": ["BoltzTraP2 interpolated the bands from 215 k-points that symmetry leaves distinct, and misses further points near the edges by about 2 meV.", "Each mass is that of one parabolic band with as many electrons and the same conductivity or Seebeck coefficient.", "The values without an axis are for grains of all orientations side by side.", "While one sign of carrier conducts, the coefficient depends on how the relaxation time changes with energy, and not on its length. The second set of values has scattering in proportion to the density of states, which in doped crystals missed measurements by more, nearly always falling short, and sometimes had the wrong sign.", "The highest power factor is sought among the dopings of 10¹⁷ to 10²¹ per cm³ that give the coefficient the carriers' own sign, and leave the Fermi level within 0.5 eV of the gap.", "Doping only moves the Fermi level in the static crystal's bands, which is crude at 10²¹ per cm³. Phonon drag and polarons are left out, and whether the crystal can be so doped or so heated isn't calculated.", "The remaining notes are on the crystal's structure and ground state.", "Without spin–orbit coupling, the gap in r²SCAN of a halide of Tl or Pb is typically about 10% too narrow.", "With spin–orbit coupling a gap in r²SCAN is usually too narrow, so it needn't be nearer the real one than the gap without."], "caution": "The crystal's structure or ground state is in some doubt; see the notes after the results.", "structure": {"cell": {"a": 6.042, "c": 4.798}, "sites": [["Tl", "2d", "1/3", "2/3", 0.3124], ["Sn", "1a", 0, 0, 0], ["F", "6i", 0.1574, 0.8426, 0.7715]], "relaxed_in": "r²SCAN", "starting_structure": "a calculated one from the Materials Project"}, "values": {"net_doping_per_cm3": [1e+18, 1e+19, 1e+20, 1e+21], "seebeck_coefficient_microvolt_per_K": {"300 K": [-490, -295, -122, -33], "600 K": [-583, -386, -198, -68], "900 K": [-642, -444, -252, -101]}, "seebeck_coefficient_with_scattering_by_density_of_states_microvolt_per_K": {"300 K": [-437, -244, -83, 3], "600 K": [-526, -329, -144, -10], "900 K": [-576, -379, -187, -30]}, "seebeck_coefficient_by_axis_microvolt_per_K": {"a": {"300 K": [-490, -294, -121, -31], "600 K": [-582, -385, -197, -64], "900 K": [-639, -441, -249, -96]}, "c": {"300 K": [-491, -296, -123, -37], "600 K": [-586, -389, -201, -77], "900 K": [-648, -450, -259, -112]}}, "conductivity_over_relaxation_time_1e18_per_ohm_m_s": {"300 K": [0.045, 0.45, 4.3, 33], "600 K": [0.042, 0.42, 4.0, 31], "900 K": [0.038, 0.38, 3.7, 29]}, "conductivity_over_relaxation_time_by_axis_1e18_per_ohm_m_s": {"a": {"300 K": [0.048, 0.48, 4.6, 34], "600 K": [0.044, 0.44, 4.3, 32], "900 K": [0.04, 0.4, 3.9, 29]}, "c": {"300 K": [0.039, 0.39, 3.7, 30], "600 K": [0.037, 0.36, 3.6, 29], "900 K": [0.034, 0.34, 3.3, 28]}}, "fermi_level_above_the_conduction_band_bottom_eV": {"300 K": [-0.08, -0.02, 0.07, 0.31], "600 K": [-0.22, -0.1, 0.04, 0.29], "900 K": [-0.39, -0.21, -0.01, 0.27]}, "conductivity_mass_in_electron_masses": {"300 K": [0.63, 0.63, 0.66, 0.87], "600 K": [0.68, 0.68, 0.7, 0.91], "900 K": [0.74, 0.75, 0.77, 0.97]}, "seebeck_mass_in_electron_masses": {"300 K": [0.97, 0.98, 0.99, 1.1], "600 K": [1.0, 1.0, 1.0, 1.2], "900 K": [1.1, 1.1, 1.1, 1.2]}, "highest_power_factor_over_relaxation_time_1e10_W_per_m_K2_s": {"300 K": 6.4, "600 K": 17, "900 K": 31}, "doping_at_that_power_factor_per_cm3": {"300 K": 9e+19, "600 K": 2e+20, "900 K": 5e+20}, "seebeck_coefficient_at_that_power_factor_microvolt_per_K": {"300 K": -132, "600 K": -136, "900 K": -137}, "gap_of_these_bands_eV": 4.64}, "ground_state": {"method": "r²SCAN", "program": "our DFT code", "energy_above_hull_meV_per_atom": 0, "magnetic_order": "none"}, "repeats": [{"of": "Boltzmann transport at a constant relaxation time", "report": ["It rests on VASP's bands in r²SCAN, with spin–orbit coupling. Only the bands were repeated. Any amount by which they were moved apart is set by the first code's gaps, and is unchecked. The interpolation, the sums and what is assumed of the scattering are the same for both codes.", "The bands then have a gap of 4.68 eV.", "At the same dopings, the Seebeck coefficients in μV/K are −490, −295, −122 and −34 at 300 K; −583, −386, −198 and −69 at 600 K; −642, −444, −252 and −102 at 900 K.", "The doped conductivities over the relaxation time, in 10¹⁸/(Ω m s), are 0.045, 0.45, 4.3 and 33 at 300 K; 0.042, 0.42, 4.0 and 31 at 600 K; 0.038, 0.38, 3.7 and 29 at 900 K."], "run_times": {"this_calculation": ["BoltzTraP2, band interpolation and Boltzmann transport (9 atoms, 4 bands, 220 irreducible k-points): 5 s on 4 vCPUs (Intel Xeon).", "BoltzTraP2, band interpolation and search for valleys (9 atoms, 4 bands, 220 irreducible k-points): 3 s on 4 vCPUs (Intel Xeon)."]}}], "notes_on_the_results": {"notes": ["The bands have a gap of 4.64 eV, against a gap of 4.79 eV without spin–orbit coupling.", "Within 0.3 eV of their bottom, the conduction bands have minima at K (2 valleys). Valleys with a barrier of under 15 meV between them count as one.", "The remaining notes are on the crystal's structure and ground state.", "Learned potentials relaxed some other structures of this formula and put them higher, and DFT didn't calculate them, so one may still be lower."]}, "run_times": {"this_property": ["Our DFT code, r²SCAN+SOC single point with band energies, 3 runs (9 atoms, 80 k-points): from 7 s (bands at 37 k-points) to 20 s (bands at 153 k-points) on 16 vCPUs (AMD EPYC), summing to 35 s.", "BoltzTraP2, band interpolation and Boltzmann transport (9 atoms, 4 bands, 215 irreducible k-points): 5 s on 4 vCPUs (Intel Xeon).", "BoltzTraP2, band interpolation and search for valleys (9 atoms, 4 bands, 215 irreducible k-points): 3 s on 4 vCPUs (Intel Xeon).", "Together these used 9.9 vCPU-minutes."]}}